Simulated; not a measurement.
{"formula": "Ga2GeO4", "space_group": "Ama2", "property": "surface energy and band edges", "of": {"face": "(0 1 0)", "termination": "half a plane of O, with Ge at 0.79 Å beneath it as cut"}, "method": {"name": "r²SCAN on a slab, with HSE06 for the band edges that are marked so", "program": "dft", "known_error": "In our tests on ten faces, ionisation energies were on average 0.4 eV off in HSE06 and 0.8 in r²SCAN, and up to 1.1 and 1.7 too low (MgO), and seven faces' affinities 0.3 and 0.4 eV off on average, and up to 0.9 and 1.2; the surface energy is untested."}, "notes": ["The band edges are the crystal's own, and leave out the face's states in the gap.", "The cut leaves half of one plane on each side, and a face that ends in a whole plane can have very different values.", "The cut breaks 4.8 Ga–O (1.78 Å) bonds per nm², for the two new faces together.", "The slab is bare and stoichiometric. A learned potential (PET-OMat) chose its cut and starting positions, from which r²SCAN relaxed it, with its middle held. A reconstruction may have been missed.", "The remaining notes are on the crystal's structure and ground state.", "The gap in r²SCAN is typically 20 to 30% too narrow, by our tests."], "caution": "Some of these results are doubtful; see the notes after them.", "structure": {"cell": {"a": 8.284, "b": 9.78, "c": 5.077}, "sites": [["Ga", "8c", 0.0505, 0.1667, 0], ["Ge", "4b", 0.25, 0.0807, 0.4879], ["O", "4a", 0, 0, 0.1148], ["O", "4b", 0.25, 0.1902, 0.1768], ["O", "8c", 0.0786, 0.1971, 0.6438]], "relaxed_in": "r²SCAN", "starting_structure": "a guess, made by putting other elements into another crystal's structure, and relaxing or resizing it with learned potentials", "slab": {"atoms": 70, "thickness_A": 24.5, "surface_cell": {"a": 5.08, "b": 8.28, "gamma": 90.0}}}, "values": {"surface_energy_J_per_m2": 0.81, "ionisation_energy_eV": 7.77, "electron_affinity_eV": 3.91, "ionisation_energy_hse06_eV": 8.28, "electron_affinity_hse06_eV": 3.62, "gap_at_face_eV": 2.8, "filled_surface_states_above_valence_top_eV": 0.73, "empty_surface_states_below_conduction_bottom_eV": 0.33, "tensile_surface_stress_averaged_over_directions_N_per_m": -0.8, "outer_atoms_move_out_from_slab_middle_A": {"O": -0.12}}, "ground_state": {"method": "r²SCAN", "program": "dft", "energy_above_hull_meV_per_atom": 124, "magnetic_order": "none"}, "notes_on_the_results": {"notes": ["Relaxing forms new Ge–O bonds of 1.81 Å.", "It moves Ga atoms by up to 1.6 Å, so the values are of a face that has rearranged, and may no longer end as it was cut.", "The gap at the face isn't converged with thickness: a thinner slab's is at most 2.44 eV.", "The surface stress isn't converged with thickness: a thinner slab gives -0.5 N/m.", "Another cut of this face gives 0.8 J/m², as the mean of its two sides."]}, "run_times": {"this_property": ["The learned potential PET-OMat, first guess at the structure, which DFT may not use (14 atoms): 11 s on 4 vCPUs (AMD EPYC).", "The learned potential PET-OMat, screening and relaxations of candidate slabs, 4 runs (at most 128 atoms): from 2.0 min (1 face) to 11 min (13 faces) on 16 vCPUs (AMD EPYC), summing to 22 min.", "r²SCAN single point, 23 runs: from 11 s (28 atoms, 16 k-points, cell with vacuum) to 9.8 min (140 atoms, 36 k-points, cell with vacuum) on 16 vCPUs (AMD EPYC), summing to 30 min.", "r²SCAN single point, 9 runs: from 8 s (14 atoms, 48 k-points) to 30 s (42 atoms, 6 k-points, cell with vacuum) on 4 vCPUs (AMD EPYC), summing to 2.7 min.", "r²SCAN relaxation in a fixed cell, 10 runs (cell with vacuum): from 20 s (28 atoms, 12 k-points, 6 steps) to 2.7 min (140 atoms, 4 k-points, 11 steps) on 16 vCPUs (AMD EPYC), summing to 9.1 min.", "r²SCAN single point with band energies, 5 runs (cell with vacuum): from 45 s (42 atoms, 16 k-points, bands at 38 k-points) to 3.2 min (140 atoms, 6 k-points, bands at 14 k-points) on 16 vCPUs (AMD EPYC), summing to 8.8 min.", "r²SCAN single point with band energies, 2 runs (14 atoms, bands at 1 k-point): 8 s (32 k-points) and 8 s (48 k-points) on 4 vCPUs (AMD EPYC).", "HSE06 single point with band energies (14 atoms, 32 k-points, bands at 2 k-points): 15 s on 16 vCPUs (AMD EPYC).", "HSE06 single point, 5 runs (cell with vacuum): from 30 s (28 atoms, 9 k-points) to 3.3 min (84 atoms, 4 k-points) on 16 vCPUs (AMD EPYC), summing to 7.2 min.", "Together these used 21 vCPU-hours.", "These runs were for 7 cuts of its faces together."]}}